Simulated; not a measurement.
{"material": "amorphous Er₁O₀.₉₁N₀.₃₉ on monolayer MoSe₂", "family": "amorphous insulators on monolayer channels", "design": {"channel": "MoSe2", "host": "Er", "guest": null, "share": 0.3, "nitrogen": 0.3}, "what": "one periodic stack of amorphous Er₁O₀.₉₁N₀.₃₉ and monolayer MoSe₂, with two interfaces", "formula": "Er51Mo12H8N21O49Se24", "method": "A stack is periodic, with one perfect trigonal prismatic sheet of 12 formula units between the two faces of a film of the insulator. The film was melted and quenched alone by the learned potential PET-MAD, with every mass set to 25 u, and four hydrogens on each face, which extra anions balance (two H₂O in an oxide). Restraints kept it within 21 Å, the anions apart, and each hydrogen on an anion near its face. That potential, with D3's dispersion, laid the sheet on the film and set the stack's height. Then r²SCAN+rVV10 relaxed its atoms for up to about eight steps at Γ, and r²SCAN at one other k-point lined up the sheet and the film's middle by the potentials at their atoms. The insulator's edges are medians over 6 cells of the glass alone, which PET-MAD quenched and r²SCAN relaxed. They are from PBE0 with 1/ε∞ of exact exchange, in one snapshot of PET-MAD's zero-point and 300 K vibrations. The sheet is cut from the 2H crystal, as r²SCAN+rVV10 relaxes that. Its edges are the free sheet's in HSE06, each moved as spin–orbit coupling moves r²SCAN's. The code is our DFT code, but for the crystal, the spin–orbit shifts and the glass's ε∞, which are VASP's.", "check_against_measurements": {"summary": "This method failed its check, against 20 barriers for holes by photoemission on MoS₂ and WS₂ of one or more layers. A change of insulator was 1.31 eV off (root mean square), where 0.5 was allowed and predicting no change gives 1.28. The values were 1.0 eV off, and the worst, one each of TiO₂ and ZnO, 2.5 eV. Three changes of channel on silica were 0.95 eV off, against 0.57. Six conduction edges by internal photoemission were from 0.4 eV too low to 1.4 eV too high. These figures are from before hydrogen was tethered to the anions in the melt. The channel's gap, which the barrier for electrons subtracts, is unchecked, as are the density, the permittivity and the bonds.", "properties": {}}, "known_limit": "Where our DFT code holds a lanthanide's 4f shell in the core, it uses pslibrary's PAW files with an added f projector. That projector was set by agreement with VASP, so a repeat in VASP isn't wholly independent.", "caveats": ["The barriers rest on the dipoles of the film's faces, which the potential and the assumed amount of hydrogen set, and the standard errors leave that out. The potential feels no long-range field, and nothing keeps a film unpolarised. So a stack's barriers are for the film's middle, between faces whose own can differ by 2 eV. An insulator that is grown on a sheet may meet it quite differently, and its screening of the sheet's gap isn't included.", "A stack has a gap if r²SCAN gives it over 0.3 eV at its one k-point. The others are averaged in, and the mean is unsound if they are the majority.", "The learned potential treated Er as Y. DFT has Er with its 4f shell in the core, so the edges leave out any 4f levels.", "By our own rule, a cell is partly crystallised if its cations' strongest Bragg peak is over half a perfect crystal's. Glassy ones have 0.15 to 0.4 of it, and some lie between.", "The hybrid's gaps of these glasses can miss those of real films by about 2 eV either way. Silica's is 9.9 eV against a measured 8.9 (Afanas'ev and Stesmans, 2000).", "The quick quench leaves defects in some films, such as molecules of water, or silicon with under four anions."], "this_stack": {"electron_barrier_ev": null, "hole_barrier_ev": null, "r2scan_gap_at_one_k_point_ev": 0.149}, "mean_of_all_stacks": {"electron_barrier_ev": null, "hole_barrier_ev": null, "percent_with_a_gap": 25.0}, "partly_crystallised": false, "strongest_bragg_peak_of_the_cations": 0.245, "closest_pair_across_without_hydrogen": {"atoms": "Se–Er", "angstrom": 3.12}, "hydrogens_on_no_anion": 0, "oxygens_with_two_or_more_hydrogens": 0, "quench_ps": 14.4, "structure_from_learned_potential": {"lattice_angstrom": [[11.46, 0.0, 0.0], [-5.73, 9.924, 0.0], [0.0, 0.0, 24.924]], "sites_fractional": [["Mo", 0.1467, 0.6355, 0.0679], ["Se", 0.8134, 0.3005, 0.0023], ["Se", 0.8128, 0.2983, 0.1322], ["Mo", 0.3119, 0.9689, 0.0689], ["Se", 0.9788, 0.6355, 0.0019], ["Se", 0.9787, 0.6334, 0.1341], ["Mo", 0.1441, 0.1321, 0.0674], ["Se", 0.8138, 0.8025, 0.0038], ["Se", 0.8122, 0.8017, 0.1356], ["Mo", 0.3138, 0.4685, 0.0672], ["Se", 0.9779, 0.1322, 0.0006], ["Se", 0.9816, 0.1357, 0.1349], ["Mo", 0.4789, 0.8006, 0.0686], ["Se", 0.1462, 0.4669, 0.0014], ["Se", 0.1445, 0.4656, 0.1328], ["Mo", 0.4793, 0.301, 0.0679], ["Se", 0.1449, 0.966, 0.0014], ["Se", 0.1459, 0.9692, 0.1356], ["Mo", 0.6454, 0.6358, 0.0688], ["Se", 0.3125, 0.2998, 0.0015], ["Se", 0.3101, 0.2995, 0.1325], ["Mo", 0.8135, 0.9688, 0.0691], ["Se", 0.4803, 0.636, 0.0012], ["Se", 0.4778, 0.6334, 0.1349], ["Mo", 0.6439, 0.1328, 0.0674], ["Se", 0.3146, 0.8048, 0.0029], ["Se", 0.3122, 0.8011, 0.1349], ["Mo", 0.8118, 0.4679, 0.068], ["Se", 0.4781, 0.1344, 0.0012], ["Se", 0.4801, 0.1358, 0.135], ["Mo", 0.9802, 0.8027, 0.0692], ["Se", 0.6454, 0.4695, 0.0016], ["Se", 0.6443, 0.4682, 0.1346], ["Mo", 0.9799, 0.2984, 0.0672], ["Se", 0.6463, 0.9659, 0.0019], ["Se", 0.6449, 0.9687, 0.1344], ["Er", 0.5476, 0.378, 0.8634], ["O", 0.9882, 0.0796, 0.731], ["Er", 0.2897, 0.5268, 0.8529], ["Er", 0.0124, 0.7613, 0.6872], ["O", 0.0363, 0.3444, 0.6687], ["O", 0.7004, 0.3264, 0.893], ["Er", 0.1072, 0.6282, 0.4005], ["N", 0.4618, 0.2162, 0.532], ["O", 0.746, 0.0111, 0.6469], ["Er", 0.2136, 0.7039, 0.5328], ["Er", 0.7978, 0.0462, 0.4519], ["N", 0.9068, 0.255, 0.4883], ["O", 0.6726, 0.4602, 0.6558], ["N", 0.3456, 0.3555, 0.6355], ["Er", 0.6055, 0.8676, 0.581], ["Er", 0.991, 0.8857, 0.8257], ["O", 0.3393, 0.7144, 0.3668], ["Er", 0.8865, 0.1763, 0.5797], ["O", 0.5746, 0.6607, 0.5866], ["O", 0.8929, 0.5792, 0.4191], ["N", 0.7916, 0.6675, 0.3136], ["Er", 0.3152, 0.8186, 0.2972], ["Er", 0.1684, 0.3166, 0.2437], ["Er", 0.3237, 0.851, 0.6534], ["Er", 0.6568, 0.8698, 0.8585], ["N", 0.7854, 0.7613, 0.8682], ["O", 0.7577, 0.2475, 0.3371], ["Er", 0.5897, 0.2546, 0.611], ["N", 0.8071, 0.3512, 0.5808], ["O", 0.6496, 0.331, 0.4264], ["O", 0.5713, 0.3479, 0.313], ["O", 0.1208, 0.7189, 0.609], ["Er", 0.5602, 0.1517, 0.3771], ["Er", 0.8479, 0.7331, 0.442], ["O", 0.5737, 0.6393, 0.7125], ["Er", 0.0333, 0.5301, 0.2458], ["N", 0.2364, 0.543, 0.2604], ["O", 0.7933, 0.4133, 0.243], ["O", 0.3619, 0.3848, 0.8722], ["O", 0.1385, 0.0527, 0.2894], ["O", 0.7154, 0.5935, 0.5077], ["O", 0.4371, 0.924, 0.736], ["O", 0.4412, 0.4879, 0.4151], ["Er", 0.7254, 0.6092, 0.5948], ["N", 0.7952, 0.971, 0.5353], ["Er", 0.2999, 0.8302, 0.8404], ["O", 0.3738, 0.3535, 0.2539], ["Er", 0.4861, 0.411, 0.7039], ["N", 0.3538, 0.1378, 0.3818], ["Er", 0.1378, 0.5083, 0.733], ["O", 0.2037, 0.6489, 0.8938], ["O", 0.7949, 0.1064, 0.8747], ["Er", 0.7261, 0.1797, 0.2579], ["O", 0.3463, 0.4316, 0.5215], ["O", 0.9888, 0.5126, 0.3301], ["O", 0.4547, 0.1759, 0.8323], ["Er", 0.2263, 0.2239, 0.8211], ["Er", 0.5316, 0.6106, 0.4904], ["Er", 0.2786, 0.2341, 0.5561], ["Er", 0.7766, 0.4683, 0.3481], ["Er", 0.4279, 0.3022, 0.4446], ["N", 0.6292, 0.4481, 0.7842], ["O", 0.0621, 0.5556, 0.4837], ["Er", 0.7502, 0.3964, 0.7324], ["Er", 0.4759, 0.0393, 0.5157], ["N", 0.0659, 0.1396, 0.5941], ["O", 0.13, 0.7501, 0.2535], ["Er", 0.3653, 0.1713, 0.2926], ["O", 0.2708, 0.6629, 0.7917], ["O", 0.5001, 0.6696, 0.8264], ["Er", 0.7072, 0.8034, 0.3355], ["N", 0.6957, 0.9273, 0.7701], ["Er", 0.8201, 0.9022, 0.7017], ["O", 0.9936, 0.9006, 0.3867], ["Er", 0.4703, 0.8162, 0.4347], ["O", 0.5259, 0.6435, 0.3013], ["O", 0.7707, 0.2281, 0.7721], ["N", 0.5596, 0.2091, 0.7005], ["N", 0.6606, 0.7959, 0.4247], ["O", 0.9711, 0.5489, 0.706], ["N", 0.5024, 0.9969, 0.6007], ["O", 0.3005, 0.8733, 0.4726], ["O", 0.5039, 0.9363, 0.8663], ["N", 0.7416, 0.9784, 0.2684], ["O", 0.8837, 0.7989, 0.629], ["N", 0.8911, 0.7813, 0.751], ["Er", 0.1351, 0.3864, 0.4856], ["O", 0.0262, 0.0812, 0.8453], ["Er", 0.6869, 0.6581, 0.7877], ["Er", 0.1092, 0.1249, 0.3745], ["O", 0.9104, 0.1044, 0.3766], ["O", 0.5932, 0.0349, 0.4411], ["Er", 0.9275, 0.1663, 0.7949], ["O", 0.0182, 0.8401, 0.4953], ["N", 0.4271, 0.7349, 0.5175], ["O", 0.1814, 0.8285, 0.359], ["Er", 0.006, 0.4886, 0.6209], ["O", 0.1586, 0.4929, 0.5665], ["N", 0.1887, 0.1652, 0.4643], ["Er", 0.0252, 0.8299, 0.3062], ["O", 0.2007, 0.9357, 0.8143], ["Er", 0.5863, 0.5129, 0.2656], ["Er", 0.4667, 0.7394, 0.7447], ["Er", 0.3524, 0.5398, 0.6053], ["Er", 0.9654, 0.9402, 0.5581], ["O", 0.1467, 0.457, 0.4027], ["Er", 0.6426, 0.0668, 0.708], ["Er", 0.1862, 0.9608, 0.4375], ["O", 0.48, 0.0437, 0.2903], ["O", 0.9585, 0.2933, 0.2584], ["Er", 0.9752, 0.3092, 0.3497], ["Er", 0.1413, 0.2258, 0.6764], ["Er", 0.6282, 0.1454, 0.8431], ["O", 0.3015, 0.2323, 0.7409], ["Er", 0.3351, 0.5199, 0.3482], ["O", 0.2099, 0.9359, 0.689], ["O", 0.1665, 0.307, 0.3279], ["Er", 0.8294, 0.4021, 0.4888], ["N", 0.3114, 0.6501, 0.6753], ["Er", 0.3602, 0.0779, 0.7465], ["N", 0.1427, 0.3612, 0.7962], ["H", 0.3191, 0.5888, 0.2358], ["H", 0.8434, 0.0217, 0.2621], ["H", 0.7006, 0.9192, 0.2352], ["H", 0.7618, 0.4314, 0.2099], ["H", 0.1798, 0.6469, 0.9309], ["H", 0.8511, 0.131, 0.9061], ["H", 0.7848, 0.7294, 0.9065], ["H", 0.7824, 0.3704, 0.9133]]}, "structure_after_r2scan": {"lattice_angstrom": [[11.46, 0.0, 0.0], [-5.73, 9.924, 0.0], [0.0, 0.0, 24.924]], "sites_fractional": [["Mo", 0.1345, 0.6155, 0.076], ["Se", 0.7859, 0.269, 0.0089], ["Se", 0.7847, 0.2645, 0.1409], ["Mo", 0.291, 0.938, 0.0764], ["Se", 0.9531, 0.5979, 0.0108], ["Se", 0.953, 0.5987, 0.1406], ["Mo", 0.1146, 0.1007, 0.0742], ["Se", 0.7883, 0.7692, 0.0094], ["Se", 0.7885, 0.7712, 0.1427], ["Mo", 0.2909, 0.4382, 0.0749], ["Se", 0.9523, 0.101, 0.0064], ["Se", 0.954, 0.1017, 0.1429], ["Mo", 0.4544, 0.7699, 0.0754], ["Se", 0.121, 0.4381, 0.0101], ["Se", 0.1181, 0.4343, 0.1392], ["Mo", 0.4642, 0.2753, 0.076], ["Se", 0.1214, 0.9349, 0.0094], ["Se", 0.1209, 0.9376, 0.1416], ["Mo", 0.6213, 0.6031, 0.0761], ["Se", 0.2908, 0.2686, 0.0093], ["Se", 0.2859, 0.2657, 0.1398], ["Mo", 0.7902, 0.9387, 0.0751], ["Se", 0.4561, 0.6037, 0.0083], ["Se", 0.455, 0.6033, 0.1426], ["Mo", 0.6186, 0.1025, 0.0746], ["Se", 0.2946, 0.7778, 0.0088], ["Se", 0.296, 0.7765, 0.1443], ["Mo", 0.7744, 0.43, 0.0761], ["Se", 0.454, 0.1047, 0.0083], ["Se", 0.4566, 0.1047, 0.1436], ["Mo", 0.9539, 0.7691, 0.0759], ["Se", 0.62, 0.4402, 0.0071], ["Se", 0.6197, 0.4407, 0.1461], ["Mo", 0.9495, 0.2614, 0.0744], ["Se", 0.6216, 0.936, 0.0078], ["Se", 0.6212, 0.9371, 0.1417], ["Er", 0.5494, 0.3749, 0.854], ["O", 0.9871, 0.1, 0.7197], ["Er", 0.3082, 0.5395, 0.8443], ["Er", 0.0112, 0.7647, 0.6814], ["O", 0.0525, 0.3596, 0.6627], ["O", 0.6864, 0.3181, 0.8936], ["Er", 0.1153, 0.6373, 0.4025], ["N", 0.4814, 0.2417, 0.5324], ["O", 0.7493, 0.0295, 0.6405], ["Er", 0.2278, 0.7202, 0.5338], ["Er", 0.7973, 0.0585, 0.4492], ["N", 0.9271, 0.2769, 0.4724], ["O", 0.6848, 0.4652, 0.6502], ["N", 0.3577, 0.3721, 0.632], ["Er", 0.6083, 0.8873, 0.5754], ["Er", 0.9995, 0.8924, 0.8179], ["O", 0.3428, 0.7251, 0.3678], ["Er", 0.8953, 0.1858, 0.5787], ["O", 0.5742, 0.6846, 0.5849], ["O", 0.9034, 0.5928, 0.4204], ["N", 0.7909, 0.6639, 0.3165], ["Er", 0.3128, 0.8269, 0.3014], ["Er", 0.1836, 0.3372, 0.2476], ["Er", 0.3237, 0.8578, 0.652], ["Er", 0.669, 0.8806, 0.8448], ["N", 0.797, 0.7776, 0.8588], ["O", 0.7679, 0.2506, 0.3426], ["Er", 0.6085, 0.2648, 0.6066], ["N", 0.823, 0.3493, 0.5765], ["O", 0.6615, 0.3496, 0.4264], ["O", 0.5739, 0.3439, 0.3194], ["O", 0.1242, 0.7274, 0.6071], ["Er", 0.5727, 0.1708, 0.3778], ["Er", 0.8463, 0.738, 0.4417], ["O", 0.5709, 0.6289, 0.7063], ["Er", 0.0427, 0.5369, 0.251], ["N", 0.2453, 0.5527, 0.264], ["O", 0.8069, 0.4168, 0.2515], ["O", 0.3717, 0.3915, 0.8623], ["O", 0.144, 0.0496, 0.2923], ["O", 0.7164, 0.6154, 0.5093], ["O", 0.4379, 0.9282, 0.7333], ["O", 0.4604, 0.5059, 0.4145], ["Er", 0.7122, 0.6207, 0.5961], ["N", 0.8027, 0.9915, 0.532], ["Er", 0.3164, 0.838, 0.8305], ["O", 0.379, 0.3555, 0.259], ["Er", 0.4948, 0.4056, 0.6992], ["N", 0.3412, 0.1546, 0.3941], ["Er", 0.146, 0.5203, 0.7272], ["O", 0.2368, 0.6636, 0.8876], ["O", 0.8052, 0.1129, 0.8642], ["Er", 0.7654, 0.197, 0.2628], ["O", 0.3519, 0.4364, 0.516], ["O", 0.998, 0.5166, 0.3349], ["O", 0.4654, 0.1777, 0.8237], ["Er", 0.2284, 0.2369, 0.8121], ["Er", 0.5355, 0.6307, 0.4883], ["Er", 0.3005, 0.2562, 0.5579], ["Er", 0.7885, 0.4758, 0.3502], ["Er", 0.465, 0.3373, 0.4497], ["N", 0.6443, 0.4559, 0.7786], ["O", 0.0724, 0.5712, 0.4855], ["Er", 0.7556, 0.3978, 0.7261], ["Er", 0.469, 0.0523, 0.513], ["N", 0.08, 0.1522, 0.5871], ["O", 0.1273, 0.75, 0.2577], ["Er", 0.3643, 0.1796, 0.2985], ["O", 0.2841, 0.6676, 0.7844], ["O", 0.5131, 0.6776, 0.8171], ["Er", 0.7073, 0.8029, 0.3367], ["N", 0.6941, 0.9286, 0.7584], ["Er", 0.8285, 0.9178, 0.6953], ["O", 0.9887, 0.9005, 0.3848], ["Er", 0.4762, 0.8338, 0.433], ["O", 0.5291, 0.6449, 0.3033], ["O", 0.772, 0.231, 0.7665], ["N", 0.5608, 0.2146, 0.6954], ["N", 0.6611, 0.8096, 0.4234], ["O", 0.9778, 0.5559, 0.7018], ["N", 0.4892, 0.9946, 0.5939], ["O", 0.2993, 0.8797, 0.4717], ["O", 0.5181, 0.9441, 0.8572], ["N", 0.7487, 0.9814, 0.2731], ["O", 0.8814, 0.8062, 0.6247], ["N", 0.8963, 0.7967, 0.7437], ["Er", 0.1463, 0.4176, 0.4876], ["O", 0.0302, 0.0873, 0.832], ["Er", 0.6952, 0.663, 0.7793], ["Er", 0.1058, 0.1218, 0.3683], ["O", 0.9172, 0.1098, 0.3763], ["O", 0.5951, 0.0515, 0.443], ["Er", 0.9377, 0.1825, 0.7861], ["O", 0.0143, 0.8588, 0.4926], ["N", 0.4301, 0.7444, 0.5123], ["O", 0.1773, 0.8314, 0.3605], ["Er", 0.0137, 0.4997, 0.6175], ["O", 0.1721, 0.5122, 0.566], ["N", 0.2314, 0.1664, 0.447], ["Er", 0.0217, 0.8275, 0.3071], ["O", 0.2071, 0.9353, 0.8097], ["Er", 0.5884, 0.5125, 0.2718], ["Er", 0.4748, 0.7421, 0.7368], ["Er", 0.3605, 0.555, 0.605], ["Er", 0.9601, 0.9463, 0.5568], ["O", 0.1651, 0.4763, 0.4054], ["Er", 0.6432, 0.0703, 0.7053], ["Er", 0.1758, 0.9467, 0.434], ["O", 0.4543, 0.0446, 0.3054], ["O", 0.9752, 0.3044, 0.2651], ["Er", 0.9885, 0.3194, 0.3611], ["Er", 0.1516, 0.2398, 0.6706], ["Er", 0.6376, 0.1521, 0.8389], ["O", 0.3045, 0.2349, 0.7344], ["Er", 0.343, 0.5317, 0.3521], ["O", 0.2064, 0.9341, 0.6885], ["O", 0.1751, 0.3173, 0.3319], ["Er", 0.8456, 0.4108, 0.4875], ["N", 0.316, 0.6616, 0.6704], ["Er", 0.3626, 0.0806, 0.7429], ["N", 0.1494, 0.3716, 0.789], ["H", 0.336, 0.6067, 0.2448], ["H", 0.8517, 0.0218, 0.2713], ["H", 0.7145, 0.9287, 0.2379], ["H", 0.7708, 0.4375, 0.2199], ["H", 0.2125, 0.6621, 0.9247], ["H", 0.8666, 0.1244, 0.893], ["H", 0.7798, 0.7387, 0.8967], ["H", 0.7613, 0.3586, 0.9181]]}, "definitions": "The barrier for holes is the channel's valence edge less the insulator's, and that for electrons is the insulator's conduction edge less the channel's. By our own rule, the glass's valence edge passes over one filled level for every 20 anions, which in oxides usually puts it 0.2 to 0.7 eV under the highest, and with nitrogen can put it further. Its conduction edge passes over up to as many empty levels that are spread over fewer than ten atoms.", "notes_on_the_results": {"why_null": "Most of this design's stacks have no gap, so charge can cross their interfaces and pin the line-up. The mean barriers are left null, as are those of each stack with no gap."}, "run_times": ["r²SCAN and HSE06 on the channel in our DFT code, 2 runs (3 to 12 atoms): 10 to 58 s each on 16 vCPUs (AMD EPYC).", "melt, quench and vibrations of the glass with PET-MAD, 6 runs (99 atoms): 1,935 to 2,659 s each on 4 vCPUs (AMD EPYC).", "r²SCAN relaxation of the glass in our DFT code, 6 runs (99 atoms): 198 to 2,080 s each on 16 vCPUs (AMD EPYC, Intel Xeon).", "levels of the glass in our DFT code, once with HSE06 and twice with dielectric-dependent PBE0, 6 runs (99 atoms): 238 to 650 s each on 16 vCPUs (AMD EPYC, Intel Xeon).", "melt and quench of the film with PET-MAD, 16 runs (129 atoms): 1,368 to 2,570 s each on 4 vCPUs (AMD EPYC, Intel Xeon).", "relaxation of the sheet on the film with PET-MAD and D3, 16 runs (165 atoms): 214 to 756 s each on 4 vCPUs (AMD EPYC).", "r²SCAN+rVV10 relaxation of the stack in our DFT code, 16 runs (165 atoms): 118 to 369 s each on 16 vCPUs (AMD EPYC, Intel Xeon)."]}